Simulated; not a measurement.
{"formula": "NH4MgBr3", "space_group": "P6_3", "property": "spin–orbit splittings at the band edges", "method": {"name": "r²SCAN with spin–orbit coupling", "program": "dft", "known_error": "In our tests on 11 semiconductors with no atom heavier than tellurium, r²SCAN's split-off energies were typically 5% under the measured ones (in Carrier and Wei, arXiv:cond-mat/0403409), while its gaps are usually too narrow, and its spin splittings have had only one test against measurement (Sakano et al., arXiv:1205.3005)."}, "notes": ["The bands, and so the gap, were made self-consistent with spin–orbit coupling, with no atom moved.", "Coordinates of k are in the reciprocal axes of the conventional cell.", "The remaining notes are on the crystal's structure and ground state.", "The gap in r²SCAN+rVV10 is typically 20 to 30% too narrow, by our tests."], "caution": "The crystal's structure or ground state is in some doubt; see the notes after the results.", "structure": {"cell": {"a": 7.41, "c": 6.5}, "sites": [["N", "2b", "1/3", "2/3", 0], ["H", "2b", "1/3", "2/3", 0.1576], ["H", "6c", 0.201, 0.6664, 0.9503], ["Mg", "2a", 0, 0, 0.1861], ["Br", "6c", 0.1202, 0.3251, 0.4349]], "relaxed_in": "r²SCAN+rVV10", "starting_structure": "a calculated one from the Alexandria database"}, "values": {"r²SCAN_gap_without_the_coupling_eV": 4.93, "r²SCAN_gap_with_the_coupling_eV": 4.84, "valence_top_at": "near k = (0, 0, 0.25)", "conduction_bottom_at": "Γ", "valence_spin_splitting_meV": 3, "conduction_spin_splitting_meV": 0, "conduction_spin_splitting_coefficient_α_eV_Å": "under 0.05"}, "ground_state": {"method": "r²SCAN+rVV10", "program": "dft", "energy_above_hull_meV_per_atom": 8, "magnetic_order": "none"}, "notes_on_the_results": {"notes": ["Without the coupling, the valence edge at M has three levels within 207 meV. With it, the second pair of levels there lies 85 meV lower than the first, and the third 337 meV lower. The closest fit to one threefold level has a split-off energy of 260 meV. That doesn't count as a value, since the fit misses one of the levels by 39 meV.", "Without the coupling, the conduction edge isn't a threefold level that lies clear of the other bands, so it gets no split-off energy.", "Spins at the valence edge: the band's two branches lie 3.0 meV apart. The edge is a valley away from the k-points at which time reversal makes them meet, so it has no linear coefficient.", "Spins at the conduction edge: the band's two branches lie within 1 meV of each other. Near Γ they have no splitting that is linear in k, or one with a coefficient under 0.05 eV Å. The fit gives about 0.008, which is too small to be resolved here.", "The remaining notes are on the crystal's structure and ground state.", "The crystal's relaxation moved far from the starting structure."]}, "run_times": {"this_property": ["r²SCAN single point, 2 runs (18 atoms): 8 s (36 k-points) and 10 s (150 k-points) on 4 vCPUs (AMD EPYC).", "r²SCAN single point with band energies (18 atoms, 36 k-points, bands at 47 k-points): 8 s on 16 vCPUs (Intel Xeon).", "r²SCAN single point with band energies (18 atoms, 36 k-points, bands at 10 k-points): 9 s on 4 vCPUs (AMD EPYC).", "r²SCAN+SOC single point with band energies (18 atoms, 36 k-points, with a search for the band edges over many further k-points): 23 s on 16 vCPUs (AMD EPYC).", "Together these used 10 vCPU-minutes."]}}